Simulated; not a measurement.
{"material": "amorphous Si₉₀Al₁₀ oxynitride with 90% N", "nominal_atomic_percent": {"Al": 4.26, "N": 51.62, "O": 5.74, "Si": 38.38}, "how_its_cells_were_made": "The learned potential PET-MAD-S 1.6 cooled 6 melts of about 101 atoms (starting temperature 3700 to 4300 K) at 81 to 94 K/ps, with its pressure corrected to DFT's, to 45% of their starting temperature, and then to 300 K in a few ps. VASP, in r²SCAN+rVV10 without spin, then relaxed each glass's atoms and volume at 0 K. Springs kept the hot anions from pairing. So fast a quench leaves more disorder than a real glass has, and the composition may really crystallise or unmix.", "cell": "Number 5 of 6. One cell's values scatter about the glass's.", "atoms_in_the_cell": {"Al": 4, "N": 52, "O": 6, "Si": 39}, "structure": {"method": "A learned potential's quench, last relaxed in r²SCAN+rVV10 by our DFT code.", "cubic_cell_side_angstrom": 10.456, "positions_angstrom": {"Al": [[9.85, 10.41, 10.17], [9.17, 7.62, 9.09], [3.88, 1.58, 3.6], [9.74, 7.46, 4.13]], "N": [[1.68, 7.05, 7.81], [8.05, 6.2, 9.52], [9.53, 7.88, 7.31], [8.28, 1.05, 3.42], [2.6, 8.97, 2.66], [8.98, 3.47, 10.17], [2.87, 0.28, 7.98], [4.75, 6.23, 7.41], [3.22, 0.51, 5.03], [8.22, 4.98, 6.49], [1.78, 4.47, 3.47], [6.19, 2.61, 0.44], [0.27, 7.21, 10.18], [0.66, 6.79, 5.13], [10.18, 2.73, 4.4], [0.79, 4.32, 6.19], [5.94, 5.31, 4.93], [2.26, 1.91, 2.67], [6.25, 5.14, 2.19], [3.76, 4.04, 0.99], [1.39, 9.27, 6.25], [0.83, 0.01, 0.97], [8.5, 8.99, 10.17], [7.52, 2.18, 5.71], [5.19, 7.96, 3.61], [3.82, 6.22, 2.54], [3.97, 2.75, 8.91], [0.88, 1.19, 6.27], [4.46, 3.45, 3.56], [6.24, 10.23, 0.1], [4.66, 8.9, 6.43], [6.22, 8.06, 8.86], [3.06, 5.57, 5.8], [9.53, 3.02, 7.33], [8.28, 6.33, 3.96], [5.28, 1.09, 7.07], [7.66, 3.69, 3.44], [6.37, 10.25, 4.86], [6.33, 7.5, 1.03], [10.37, 8.07, 2.46], [6.84, 3.0, 8.29], [5.34, 0.85, 2.56], [0.43, 10.33, 3.69], [8.38, 1.01, 9.64], [7.59, 10.05, 7.36], [7.73, 9.41, 2.51], [1.71, 2.42, 10.18], [9.12, 5.68, 1.48], [9.01, 8.99, 4.94], [2.57, 5.14, 8.98], [6.86, 7.64, 6.05], [3.64, 0.85, 0.39]], "O": [[10.17, 5.41, 8.48], [4.82, 3.63, 6.55], [0.55, 4.79, 0.08], [5.64, 5.31, 10.04], [0.01, 2.91, 1.81], [0.27, 10.23, 8.69]], "Si": [[4.68, 5.15, 6.05], [6.77, 0.7, 6.27], [10.15, 7.0, 1.26], [1.5, 0.07, 5.05], [5.54, 7.74, 7.4], [0.94, 2.95, 3.16], [7.18, 9.02, 0.97], [5.54, 6.76, 2.33], [3.96, 0.06, 6.57], [1.56, 5.32, 5.03], [6.49, 6.74, 9.89], [9.13, 10.05, 3.63], [7.41, 6.05, 5.41], [1.03, 9.43, 2.35], [1.23, 0.01, 7.48], [5.99, 4.13, 3.68], [5.49, 4.17, 0.73], [3.02, 3.79, 9.9], [7.41, 10.07, 9.18], [3.15, 1.31, 9.27], [0.16, 3.2, 0.23], [5.72, 8.7, 5.07], [9.84, 4.7, 7.06], [3.36, 4.51, 2.65], [3.02, 6.06, 7.52], [5.22, 2.66, 7.76], [8.49, 2.46, 4.25], [1.12, 6.07, 9.18], [8.05, 5.22, 2.71], [9.14, 5.15, 10.2], [5.34, 1.03, 0.86], [6.76, 0.23, 3.23], [2.09, 1.2, 1.13], [0.69, 7.76, 6.59], [3.52, 7.78, 3.16], [7.89, 3.28, 6.98], [0.21, 2.68, 6.08], [7.61, 2.48, 9.79], [8.34, 8.75, 6.46]]}}, "density": {"method": "The volume that VASP's r²SCAN+rVV10 gave after the learned potential's quench.", "known_error": "It was 4% from the measured density (root mean square) in 45 oxide glasses and dense films.", "g_per_cm3": 2.95}, "thermal_conductivity": {"method": "Calculated by the harmonic theory of Allen and Feldman, in r²SCAN+rVV10 without spin, by our plane-wave PAW DFT code. That relaxed the cell's atoms again at its volume, to 0.003 eV/Å, and found its force constants by perturbation theory, at 500 eV and Γ. They were interpolated to 4×4×4 wavevectors, with the long-ranged forces of the Born charges. A mode's diffusivity sums its couplings to the others by the heat flux, and we gave that sum's delta function a Gaussian's standard deviation of 1.8 meV, which is four spacings of the lower half of the modes. The modes have Bose–Einstein statistics, and the structure is frozen at every temperature. Anharmonicity, the long free paths of sound waves, any electrons' heat and a film's interfaces are left out.", "known_error": "It usually reads low, and it failed its check on films. For about 55 bulk oxide glasses at room temperature, it gave a median 0.8 of the measured value, and 0.65 to 1.1 for eight in ten. About a quarter of those were measured as diffusivities, which we multiplied by our own heat capacities. For 19 oxide and nitride films the median was 0.8 too, but that range was 0.5 to 1.6, and it predicted the changes between one laboratory's films no better than assuming none. In–Zn and In–Ga–Zn oxides read 0.45 to 0.75, and no oxide of Hf or Zr could be checked. Other temperatures are nearly unchecked, and the cold values can be much lower still, as Si₃N₄'s was at 100 K.", "cautions": ["Some of these results are doubtful; see the notes after them."], "at_300_k_w_per_m_k": 1.4, "along_x_y_and_z_at_300_k_w_per_m_k": [1.43, 1.35, 1.41], "by_temperature_w_per_m_k": {"100 K": 0.502, "150 K": 0.821, "200 K": 1.07, "250 K": 1.25, "300 K": 1.4, "400 K": 1.58, "500 K": 1.7, "600 K": 1.77}, "notes_on_the_results": {"cautions": ["In this cell, halving or doubling the Gaussian changes the value at 100 K by 16%."]}}, "dielectric_response": {"method": "Perturbation theory in r²SCAN+rVV10 by our DFT code, on a shifted 2×2×2 mesh, with the ions' part from the harmonic modes at Γ. One soft mode can dominate that part in a cell.", "known_error": "These weren't themselves checked against measurements. In 356 oxide cells both constants were a median 2% above those of a method in VASP, whose static constant erred by about 25% against measured oxides. That one was 1.6 to 1.8 times too high for five of nine films with much La or Zr, and only 0.4 to 0.6 of the four highest measured constants, those of Nb₂O₅, SrTa₂O₆, LaLuO₃ and a bismuth borate.", "electronic_dielectric_constant": 3.96, "static_dielectric_constant": 8.34, "mean_born_charges_e": {"Al": 2.79, "N": -2.42, "O": -2.11, "Si": 3.26}}, "run_times": ["r²SCAN+rVV10 relaxation, perturbation theory with a field and Allen–Feldman sums in our DFT code (101 atoms): 327 s on 16 vCPUs (AMD EPYC)."]}